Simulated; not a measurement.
{"formula": "La3YO", "space_group": "Pm-3m", "property": "orbital make-up of the electronic states", "method": {"name": "r²SCAN+rVV10, with Löwdin's projections of the states", "program": "our DFT code", "known_error": "In our tests on 61 crystals, our DFT code and VASP agreed within 0.05 eV on a centre and 1 point on a share nine times in ten, but another choice of orbitals often changes a share by 10 to 60% of itself, and typically moves a centre by 0.1 eV, or by 0.3 for an early metal's d and 0.7 for a metal's p."}, "notes": ["Our DFT code projects the states on free atoms' orbitals, made orthogonal by Löwdin's method, and our own script averages over energy, so counts and shares are approximate.", "A shell's centre is the mean energy of the middle 80% of its filled states, over all its element's atoms, and its marks are the means around their 10% and 90% points. Its count includes its share of the bonds, so a formally empty shell has one too.", "What a shell has below the lowest energy that is counted, as in the 2s bands of N, O and F, is left out, so its count can be short.", "Energies are from the Fermi level, and states are counted down to −12 eV. A shell may have gaps between its marks, so its centre is a mean and needn't be a level. Weight in a distant band can pull a mark far out, and the centre too.", "Densities of states are of both spins, and are converged to about 5%, except beside narrow peaks and in dips. Those at the Fermi level are averaged over about 0.1 eV, so beside a steep edge they take in its tail.", "The rest of the states lies in shells that aren't named, such as most elements' outer s, or in no orbital, as between the atoms. Most metals' empty p shells aren't projected on, so their neighbours' counts and shares take in part of that weight.", "The d shells of La and Y are wide enough to take in part of the neighbours' states, so their weight in the filled states and at the Fermi level can be too high.", "The f shell of La is empty in the free atom, so its count is mixed in from other states, and its weight in the filled states and at the Fermi level depends much on the projection."], "structure": {"cell": {"a": 5.165}, "sites": [["La", "3c", 0, 0.5, 0.5], ["Y", "1a", 0, 0, 0], ["O", "1b", 0.5, 0.5, 0.5]], "relaxed_in": "r²SCAN+rVV10", "starting_structure": "a calculated one from the Alexandria database"}, "values": {"filled_shells": {"La 5d": {"electrons_per_atom": 2.2, "centre_eV": -1.14, "lower_mark_eV": -4.1, "upper_mark_eV": -0.2}, "La 4f": {"electrons_per_atom": 0.1, "centre_eV": -1.73, "lower_mark_eV": -4.8, "upper_mark_eV": -0.2}, "Y 4d": {"electrons_per_atom": 1.7, "centre_eV": -0.73, "lower_mark_eV": -1.5, "upper_mark_eV": -0.2}, "O 2p": {"electrons_per_atom": 4.7, "centre_eV": -4.74, "lower_mark_eV": -5.5, "upper_mark_eV": -4.0}}, "states_at_the_fermi_level_per_eV_per_atom": 0.72, "mean_states_per_eV_per_atom_in_ranges_from_the_fermi_level": {"−1.5 to 0 eV": 1.02, "−0.3 to 0 eV": 0.89, "0 to 0.3 eV": 0.77, "0 to 1.5 eV": 1.12}, "shares_at_the_fermi_level_percent": {"La 5d": 61, "Y 4d": 23, "La 4f": 7, "O 2p": 1, "the rest": 9}, "states_at_the_fermi_level_per_eV_per_atom_of_its_element": {"La 5d": 0.73, "La 4f": 0.078, "Y 4d": 0.82, "O 2p": 0.023}}, "ground_state": {"method": "r²SCAN+rVV10", "program": "our DFT code", "energy_above_hull_meV_per_atom": 56, "magnetic_order": "none"}, "notes_on_the_results": {"notes": ["Within 1.5 eV of the Fermi level the density of states, per eV and atom and averaged over about 0.1 eV, is highest (1.66) at −0.70 eV. It stays above half of that from −1.08 to −0.12 eV. Within 1.5 eV of the Fermi level it is lowest (0.51) at the lower end of that range."]}, "run_times": {"this_property": ["Our DFT code, r²SCAN+rVV10 single point with density of states (5 atoms, 7×7×7 k-mesh, 13×13×13 k-mesh for the density of states): 16 s on 4 vCPUs (AMD EPYC)."]}}